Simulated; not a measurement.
{"formula": "FePdAu", "space_group": "I4mm", "property": "optical response and colour of a metal", "method": {"name": "r²SCAN", "program": "dft", "known_error": "In our tests on 21 metals, its reflectance near 633 nm missed the measured one by 4 percentage points in the median, but by 19 to 28 in copper, TiN and AuAl₂, and in an earlier test by 38 in VN."}, "notes": ["The spectrum is that of independent particles, without local fields or spin–orbit coupling. The free electrons' damping isn't calculated, but taken as 0.1 eV. The transitions between bands are smeared by 0.1 eV, and their lifetimes, which would smooth peaks and dips, are left out.", "A reflectance is a flat surface's at normal incidence, and the colour is that of its mirror reflection in daylight. They and ε are means over polarisations. The film is free-standing and has that mean ε, and the sunlight is AM1.5G. The sphere is far smaller than the wavelength, and a value for a range is a mean over photon energy.", "r²SCAN puts the filled d bands of Au too high, so any transitions from them begin too low, in a true metal by some tenths of an eV. These are the figures of the magnetic order that is given, and can change much with that order. The plasma energy and colour can be far off if the moments are false.", "The lowest plasmon is taken as the first energy at which ε₁ rises through zero with an ε₂ under 2, or under 5 if that zero is sharp.", "The remaining notes are on the crystal's structure and ground state.", "r²SCAN puts the magnetic metals Cr, Fe and Co too low in energy beside many of their compounds, so one that has been made can seem unstable, most of all where that element is among its competing phases.", "r²SCAN can give a metal moments that are too large, or that the real one lacks, and can choose the wrong order."], "caution": "The crystal's structure or ground state is in some doubt; see the notes after the results.", "values": {"unscreened_plasma_energy_of_free_electrons_eV": 6.4, "least_unscreened_plasma_energy_over_polarisations_eV": 6.24, "polarisation_of_plasmon_and_onset": "none, as they are those of the mean ε", "lowest_plasmon_eV": null, "interband_onset_eV": null, "reflectance_percent": {"450 nm": 55, "550 nm": 59, "633 nm": 60, "650 nm": 61}, "permittivity_at_633_nm": {"ε1": -7.2, "ε2": 16}, "interband_ε2": {"0.5 eV": 72, "0.75 eV": 48, "1 eV": 30, "1.25 eV": 24, "1.5 eV": 20, "2 eV": 16, "3 eV": 12, "5 eV": 5.5}, "plasmonic_quality_−ε1/ε2_at_633_nm": 0.44, "colour_CIELAB": {"L*": 81, "a*": -1, "b*": 3, "C*": 3}, "sunlight_absorbed_by_an_opaque_piece_percent": 32, "daylight_through_a_10_nm_film_percent": 26, "width_of_hyperbolic_range_eV": 0.0, "absorption_of_a_small_sphere_in_water_um2_per_um3": {"400 to 700 nm": 17, "700 to 1350 nm": 4.4}, "mean_interband_ε2_from_800_to_2500_nm": 37}, "structure": {"cell": {"a": 2.796, "c": 11.52}, "sites": [["Fe", "2a", 0, 0, 0], ["Pd", "2a", 0, 0, 0.349], ["Au", "2a", 0, 0, 0.665]], "relaxed_in": "r²SCAN", "starting_structure": "a calculated one from the Alexandria database"}, "ground_state": {"method": "r²SCAN", "program": "dft", "energy_above_hull_meV_per_atom": 44, "magnetic_order": "ferromagnetic", "kind_of_order_is_decided_in_this_method": false}, "notes_on_the_results": {"notes": ["The free electrons' plasma energy is 6.40 eV (6.5 across c and 6.2 along c). The mean ε₁ first rises through zero at 8.61 eV, but with an ε₂ of 2.6 that is too damped to count as a plasmon. With such a loss a zero counts only if its width is under a fifth of its energy, and this one's width is 6.56 eV. The mean ε has no plasmon up to 24 eV.", "The mean ε₂ of the transitions between bands is already over 1 at 0.3 eV, the lowest energy that is looked at, so no onset is given.", "At 633 nm, by axis, ε is −9.5 + 17i across c and −2.6 + 15i along c. Depending on the polarisation, it reflects 64% across c and 52% along c, a contrast of 12 points.", "The absorption of a small sphere of it in water has no strong, clear peak between 0.5 and 5 eV, but rises to 93 μm² per μm³ by 5 eV. The sphere's plasmon needs ε₁ near −3.5 and a small ε₂.", "From 2.06 eV to 2.23 eV, ε₁ is negative for one polarisation and positive for another. But to count as hyperbolic it has to be larger in size than ε₂ in both, and no such range is 0.05 eV wide. Within that stretch it comes nearest at 2.16 eV, where ε is −7.8 + 15i across c and 2.1 + 19i along c.", "The remaining notes are on the crystal's structure and ground state.", "The magnetic order is undecided, since the lowest states are too close to rank with confidence."]}, "run_times": {"this_property": ["r²SCAN single point with independent-particle optics (3 atoms, 4,608 k-points, 55 bands, k·p interpolation between the k-points, spin-polarised): 2.6 min on 4 vCPUs (AMD EPYC)."]}}